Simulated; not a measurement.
{"formula": "CoGeON", "space_group": "P4/mmm", "property": "electric field gradients and quadrupole couplings", "method": {"name": "r²SCAN", "program": "dft", "known_error": "In our tests on 74 crystals, none a known magnet or with a U, 83 quadrupole couplings lay typically 10% from the measured ones, but small ones can be far off, and in four salts with nearly degenerate d orbitals Fe's Mössbauer splittings were mostly 1.6 to 3 times too large."}, "notes": ["The gradients are for atoms at rest. Vzz is the tensor's principal value of largest size. A coupling is the size of eQVzz/h, for the isotope's tabulated quadrupole moment Q (Stone, IAEA, INDC(NDS)-0833, 2021).", "The gradients are those of the magnetic state, whose order, uneven filling of the orbitals or slight distortion can give a site a gradient or an asymmetry that the structure's symmetry forbids. Where it makes a site's atoms differ, the largest is given. An NQR line leaves out the hyperfine field of that order, which would split it.", "The remaining notes are on the crystal's structure and ground state.", "r²SCAN can give a metal moments that are too large, or that the real one lacks, and can choose the wrong order."], "caution": "Some of these results are doubtful; see the notes after them.", "structure": {"cell": {"a": 2.995, "c": 4.375}, "sites": [["Co", "1a", 0, 0, 0], ["Ge", "1d", 0.5, 0.5, 0.5], ["O", "1c", 0.5, 0.5, 0], ["N", "1b", 0, 0, 0.5]], "relaxed_in": "r²SCAN", "starting_structure": "a calculated one from the Open Quantum Materials Database"}, "values": {"sites": {"Co": {"Vzz_1e21_V_per_m2": -14.6, "asymmetry": 0.01, "Vzz_axis": "along c (towards a neighbouring N)", "isotope": "59Co", "quadrupole_coupling_size_MHz": 148, "highest_NQR_line_MHz": 31.7}, "Ge": {"Vzz_1e21_V_per_m2": 9.62, "asymmetry": 0.08, "isotope": "73Ge", "quadrupole_coupling_size_MHz": 45.6, "highest_NQR_line_MHz": 7.59}, "O": {"Vzz_1e21_V_per_m2": 3.81, "asymmetry": 0.24, "isotope": "17O", "quadrupole_coupling_size_MHz": 2.36, "highest_NQR_line_MHz": 0.699}, "N": {"Vzz_1e21_V_per_m2": -5.33, "asymmetry": 0.02, "isotope": "14N", "quadrupole_coupling_size_MHz": 2.63, "highest_NQR_line_MHz": 1.99}}}, "ground_state": {"method": "r²SCAN", "program": "dft", "energy_above_hull_meV_per_atom": 530, "magnetic_order": "antiferromagnetic"}, "notes_on_the_results": {"notes": ["By Löwdin's projections, Co's d orbitals hold 7.53 electrons, and dxy + dx²−y² − (dxz + dyz)/2 − dz² is −0.50, with z along the axis of Vzz. These counts move charge from anions to cations, so they compare only between sites with like neighbours, and to about 0.03 electron. A positive imbalance makes Vzz more positive, but uneven p orbitals, which aren't counted, often outweigh it.", "At Ge, O and N, a coarser mesh of k-points may change the gradient by up to a quarter, or by 0.04 × 10²¹ V/m² where it is small.", "The remaining notes are on the crystal's structure and ground state.", "In its magnetic order, a distortion strains the crystal by up to 0.3% and shifts atoms by up to 0.09 Å, which is averaged out in the structure that is given."]}, "run_times": {"this_property": ["r²SCAN single point with electric field gradients, 2 runs (16 atoms, spin-polarised): 31 s (576 k-points) and 69 s (1,296 k-points) on 16 vCPUs (AMD EPYC).", "r²SCAN single point (16 atoms, 1,536 k-points, spin-polarised): 1.7 min on 16 vCPUs (AMD EPYC).", "Together these used 54 vCPU-minutes."]}}